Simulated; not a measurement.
{"formula": "Tl2NiF4", "space_group": "I4/mmm", "property": "magnetic ground state among collinear orders", "method": {"name": "r²SCAN+U (U = 2.4 eV on Ni)", "program": "dft", "known_error": "On oxides and halides with a U in our tests, it told rightly whether a magnet has a net moment or is an antiferromagnet in 158 of 184, missed measured ordered moments by 0.3 μB on average, and gave an order to 10 of 11 that really have none. Its competing phases and elements may have used any of our builds. Put on one zero, their energies agreed within 0.13 meV per atom in nine of ten, but about one magnetic run in fifty ended in another state."}, "notes": ["The moments are spins alone, and a site's is that within a sphere whose radius is about 0.4 of its atom's shortest bond.", "The values with spin–orbit coupling rest on a further run, with no atom moved and the spins started along c. All the others leave it out.", "In our tests on five chlorides and bromides, the gap in r²SCAN with a U was up to 1.5 eV too narrow. We have tested no fluoride, whose gap may be several eV too narrow.", "With spin–orbit coupling a gap in r²SCAN+U is usually too narrow, so it needn't be nearer the real one than the gap without."], "caution": "Some of these results are doubtful; see the notes after them.", "structure": {"cell": {"a": 4.046, "c": 14.078}, "sites": [["Tl", "4e", 0, 0, 0.3515], ["Ni", "2a", 0, 0, 0], ["F", "4c", 0, 0.5, 0], ["F", "4e", 0, 0, 0.141]], "relaxed_in": "r²SCAN+U (U = 2.4 eV on Ni)", "starting_structure": "a calculated one from the Materials Project"}, "values": {"magnetic_order": "antiferromagnetic", "kind_of_order_is_decided_in_this_method": true, "net_moment_μB_per_formula_unit": 0.0, "site_moments_μB": {"Ni": [1.73, -1.73]}, "with_spin_orbit": {"sizes_of_spin_moments_μB": {"Ni": 1.73}}, "without_it_on_the_same_k_points": {"sizes_of_spin_moments_μB": {"Ni": 1.73}}, "list_of_orders": [{"order": "the ground state's order (spins opposed in all of the Ni–Ni pairs at 4.05 Å and half at 7.59 Å)", "energy_meV_per_magnetic_atom": -46}, {"order": "spins opposed in half of the Ni–Ni pairs at 4.05 Å and half at 7.59 Å", "energy_meV_per_magnetic_atom": -24}, {"order": "parallel spins", "energy_meV_per_magnetic_atom": 0}, {"order": "spins opposed in none of the Ni–Ni pairs at 4.05 Å and all at 7.59 Å", "energy_meV_per_magnetic_atom": 0.1}]}, "ground_state": {"method": "r²SCAN+U", "program": "dft", "energy_above_hull_meV_per_atom": 0}, "notes_on_the_results": {"notes": ["By their coarse meshes of k-points, the list's energies can be several meV off.", "Spins are opposed in all of the Ni–Ni pairs at 4.05 Å and in none at 5.72 Å. The spins form alternating (110) layers, 2.9 Å apart. The pairs that F bridges at over 140° are Ni–F–Ni at 4.05 Å (180°), all opposed.", "This is the lowest state found from five collinear starts. The list's distances and energies, per Ni, are from rougher runs with fewer k-points, on the structure relaxed from parallel spins. With the two compared states relaxed and with the full k-points, this state lies 47 meV per Ni below parallel spins. The list leaves out the state without moments, which lies at +2360."]}}